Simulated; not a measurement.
{"formula": "CsPbF3", "space_group": "Pm-3m", "property": "spin–orbit splittings at the band edges", "method": {"name": "r²SCAN with spin–orbit coupling", "program": "dft", "known_error": "In our tests on 11 semiconductors with no atom heavier than tellurium, r²SCAN's split-off energies were typically 5% under the measured ones (in Carrier and Wei, arXiv:cond-mat/0403409), while its gaps are usually too narrow, and its spin splittings have had only one test against measurement (Sakano et al., arXiv:1205.3005)."}, "notes": ["The bands, and so the gap, were made self-consistent with spin–orbit coupling, with no atom moved.", "The crystal has an inversion, which with time reversal keeps every level twofold, so no band's spins are split.", "The remaining notes are on the crystal's structure and ground state.", "A real form can lie above another if it is made at high pressure or temperature. DFT can also misrank two forms, as r²SCAN puts rutile above anatase, and hcp Co above bcc.", "Without spin–orbit coupling, the gap in r²SCAN of a halide of Tl or Pb is typically about 10% too narrow.", "With spin–orbit coupling a gap in r²SCAN is usually too narrow, so it needn't be nearer the real one than the gap without."], "caution": "The crystal's structure or ground state is in some doubt; see the notes after the results.", "values": {"r²SCAN_gap_without_the_coupling_eV": 3.18, "r²SCAN_gap_with_the_coupling_eV": 2.07, "valence_top_at": "R", "conduction_bottom_at": "R", "valence_spin_splitting_meV": 0, "valence_spin_splitting_coefficient_α_eV_Å": 0, "conduction_split_off_energy_eV": 1.45, "conduction_spin_splitting_meV": 0, "conduction_spin_splitting_coefficient_α_eV_Å": 0}, "structure": {"cell": {"a": 4.832}, "sites": [["Cs", "1a", 0, 0, 0], ["Pb", "1b", 0.5, 0.5, 0.5], ["F", "3c", 0, 0.5, 0.5]], "relaxed_in": "r²SCAN", "starting_structure": "a measured one from the Crystallography Open Database"}, "ground_state": {"method": "r²SCAN", "program": "dft", "energy_above_hull_meV_per_atom": 13, "magnetic_order": "none"}, "notes_on_the_results": {"notes": ["Without the coupling, the conduction edge at R is a threefold level. With it, the edge there is twofold, counting spins, and a fourfold level lies 1.45 eV higher, which is the split-off energy.", "Without the coupling, the valence edge isn't a threefold level that lies clear of the other bands, so it gets no split-off energy.", "The remaining notes are on the crystal's structure and ground state.", "The crystal lies 13 meV per atom above another structure of this formula, one built by analogy with a form of CsSnF₃, in space group Pnma."]}, "run_times": {"this_property": ["r²SCAN+SOC single point with band energies (5 atoms, 5×5×5 k-mesh, with a search for the band edges over many further k-points): 6 s on 16 vCPUs (AMD EPYC)."]}}